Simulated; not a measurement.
{"formula": "Dy3CoGaSe7", "space_group": "P6_3", "property": "a calculation that gave no result", "of": {"calculation": "a calculation of field gradients", "settings": {"element": "Ga", "spin_orbit": false}}, "method": {"name": "a calculation of field gradients, for the crystal as relaxed in r²SCAN", "program": "our DFT code"}, "notes": ["The remaining notes are on the crystal's structure and ground state.", "Dy is calculated as trivalent, with its 4f electrons held in the core, so their moment and levels are left out. Its PAW file is pslibrary's, regenerated with an added f projector that was set by agreement with VASP.", "r²SCAN can choose the wrong magnetic order, or give one to a crystal that really has none."], "caution": "The crystal's structure or ground state is in some doubt; see the notes after the results.", "structure": {"cell": {"a": 10.004, "c": 6.445}, "sites": [["Dy", "6c", 0.1577, 0.3764, 0], ["Co", "2a", 0, 0, 0.331], ["Ga", "2b", "1/3", "2/3", 0.4226], ["Se", "2b", "1/3", "2/3", 0.7919], ["Se", "6c", 0.085, 0.5651, 0.2653], ["Se", "6c", 0.1053, 0.2383, 0.5927]], "relaxed_in": "r²SCAN", "starting_structure": "a calculated one from the Materials Project"}, "ground_state": {"method": "r²SCAN", "program": "our DFT code", "energy_above_hull_meV_per_atom": 42, "magnetic_order_without_4f_moments": "antiferromagnetic"}, "notes_on_the_results": {"notes": ["The electrons settled in another state when they were calculated again.", "The remaining notes are on the crystal's structure and ground state.", "In its magnetic order, a distortion shifts atoms by up to 0.06 Å, which is averaged out in the structure that is given.", "Without a U, the gap in r²SCAN of a compound with moments on an open d shell can be several times too narrow."]}, "run_times": {"this_calculation": ["Our DFT code, r²SCAN single point with electric field gradients, 2 runs (48 atoms, 48 k-points, spin-polarised): 21 to 22 min each on 16 vCPUs (AMD EPYC)."]}}